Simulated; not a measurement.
{"formula": "ScTi", "space_group": "Pbcm", "property": "orbital make-up of the electronic states", "method": {"name": "r²SCAN, with Löwdin's projections of the states", "program": "our DFT code", "known_error": "In our tests on 61 crystals, our DFT code and VASP agreed within 0.05 eV on a centre and 1 point on a share nine times in ten, but another choice of orbitals often changes a share by 10 to 60% of itself, and typically moves a centre by 0.1 eV, or by 0.3 for an early metal's d and 0.7 for a metal's p."}, "notes": ["Our DFT code projects the states on free atoms' orbitals, made orthogonal by Löwdin's method, and our own script averages over energy, so counts and shares are approximate.", "A shell's centre is the mean energy of the middle 80% of its filled states, over all its element's atoms, and its marks are the means around their 10% and 90% points. Its count includes its share of the bonds, so a formally empty shell has one too.", "Energies are from the Fermi level, and states are counted down to −17 eV. A shell may have gaps between its marks, so its centre is a mean and needn't be a level. Weight in a distant band can pull a mark far out, and the centre too.", "Densities of states are of both spins, and are converged to about 5%, except beside narrow peaks and in dips. Those at the Fermi level are averaged over about 0.1 eV, so beside a steep edge they take in its tail.", "The rest of the states lies in shells that aren't named, such as most elements' outer s, or in no orbital, as between the atoms. Most metals' empty p shells aren't projected on, so their neighbours' counts and shares take in part of that weight.", "The d shell of Sc is wide enough to take in part of the neighbours' states, so its weight in the filled states and at the Fermi level can be too high.", "The remaining notes are on the crystal's structure and ground state.", "r²SCAN can give a metal moments that are too large, or that the real one lacks, and can choose the wrong order."], "structure": {"cell": {"a": 7.242, "b": 4.931, "c": 4.812}, "sites": [["Sc", "4d", 0.1646, 0.0177, 0.25], ["Ti", "4d", 0.4129, 0.5616, 0.25]], "relaxed_in": "r²SCAN", "starting_structure": "a calculated one from the Open Quantum Materials Database"}, "values": {"filled_shells": {"Sc 3d": {"electrons_per_atom": 1.8, "centre_eV": -1.08, "lower_mark_eV": -2.3, "upper_mark_eV": -0.4}, "Ti 3d": {"electrons_per_atom": 3.0, "centre_eV": -1.17, "lower_mark_eV": -2.2, "upper_mark_eV": -0.5}}, "states_at_the_fermi_level_per_eV_per_atom": 0.27, "mean_states_per_eV_per_atom_in_ranges_from_the_fermi_level": {"−1.5 to 0 eV": 1.27, "−0.3 to 0 eV": 0.53, "0 to 0.3 eV": 1.15, "0 to 1.5 eV": 1.59}, "shares_at_the_fermi_level_percent": {"Sc 3d": 46, "Ti 3d": 41, "the rest": 14}, "states_at_the_fermi_level_per_eV_per_atom_of_its_element": {"Sc 3d": 0.25, "Ti 3d": 0.22}}, "ground_state": {"method": "r²SCAN", "program": "our DFT code", "energy_above_hull_meV_per_atom": 46, "magnetic_order": "antiferromagnetic"}, "notes_on_the_results": {"notes": ["Within 1.5 eV of the Fermi level the density of states, per eV and atom and averaged over about 0.1 eV, is highest (2.35) at −0.75 eV. It stays above half of that from −1.03 to −0.33 eV. Within 1.5 eV of the Fermi level it is lowest (0.23) at −0.05 eV."]}, "run_times": {"this_property": ["Our DFT code, r²SCAN single point with density of states (8 atoms, 280 k-points, 1,638-point k-mesh for the density of states, spin-polarised): 88 s on 16 vCPUs (AMD EPYC)."]}}